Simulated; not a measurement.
{"molecule": "Ta(NtBu)H2", "what": "How (tert-butylimido)dihydridotantalum ionises, takes up an electron and breaks into ions, in the gas", "formula": "C4H11NTa", "ligands": {"NtBu": "tert-butylimido"}, "about": "Each species is calculated as one molecule in vacuum, in its lowest form found. Molecules are chosen to fill series, and some have never been made.", "series": ["The ions of M(NtBu)H2, in the gas", "The ions of Ta(NtBu)X2, in the gas", "The ions of Ta(NtBu)Hₙ, in the gas", "Ions by the loss of NtBu from M(NtBu)H2, in the gas", "Ions by the loss of NtBu from Ta(NtBu)X2, in the gas", "Ions by the loss of NtBu from Ta(NtBu)Hₙ, in the gas", "Ions by the loss of H from M(NtBu)H2, in the gas", "Ions by the loss of X from Ta(NtBu)X2, in the gas", "Ions by the loss of H from Ta(NtBu)Hₙ, in the gas"], "method": {"program": "PySCF 2.15.1, with density fitting. Our own code converges most of its orbitals, by direct minimisation, moves the atoms, and does some of its sums in a faster order.", "structures": "Relaxed in ωB97X-D3(BJ) and def2-TZVP (def2-SVP on C and H past 12 atoms), with core potentials beyond Kr, and with diffuse s and p functions for an anion. Differences of its forces gave the harmonic vibrations. Hirshfeld's charges and spins rest on spherical, spin-restricted Hartree–Fock atoms in their ground configurations, with fractional fillings.", "search": "A neutral's shapes, conformers and spins were searched with the learned potential OrbMol-v2, and then with DFT. Each ion was relaxed in its likely spins, first in def2-SVP, from the neutral's structure, from forms that the potential proposed and, with up to 8 atoms, from stretched and bent ones. It's the lowest form that any start reached, even if its bonds changed. Other isomers weren't searched for, and may lie lower.", "energies": "Differences of single points on those structures, with all electrons and scalar relativity (X2C), in x2c-TZVPPall with diffuse s, p and d functions (on H, x2c-TZVPall with a diffuse s). Each electronic state is the lowest found in ωB97X-D3(BJ), and the other methods start from it. Open shells are unrestricted, and so is a singlet where that was found to lower it. The main method is ωB97M-V, whose VV10 term is added after convergence, and B2GP-PLYP is a double hybrid. Each species has the spin that is lowest in ωB97M-V, unless all three other functionals put another lower. PBE0, and r²SCAN more so, tend to spread a hole or an extra electron too widely, which makes such ions too stable. An anion counts only if it holds its electron, in ωB97M-V and at its own structure, since the energy of one that doesn't depends on the basis.", "CCSD(T)": "On BHandHLYP's determinant of the same state, in x2c-QZVPPall with diffuse s to f functions (on H, x2c-TZVPPall with diffuse s and p). The empty orbitals are cut to the natural ones with fillings over about 10⁻⁴, and MP2 adds the rest. The valence is correlated, with the outer core of groups 1 to 12 and the filled d shell of groups 13 and 14. It isn't extrapolated to a complete basis.", "shared_terms": "Every method's value includes the same spin–orbit shift, from two-component X2C with Boettger's screening, in a split-valence basis, with 30% exact and 70% non-collinear Slater exchange, whose spin part is scaled where a transition metal's spin would otherwise change. In tests that scaling itself lowered a state by up to 0.14 eV (2% of an ionisation energy), and which states had it isn't recorded. The shift can also miss much of a degenerate level's lowering, which matters most in small radicals of heavy metals. Adiabatic values and thresholds are for 0 K, with the same unscaled zero-point energies. Vertical ones have none. An affinity is positive where the anion lies below the neutral.", "neutrals_whose_search_was_refined_in_PBE0-D3(BJ)_in_dft": ["Ta(NtBu)H2", "TaH2"]}, "checks_against_measurements": ["On 24 measured vertical ionisation energies of transition metals' compounds (d⁰ and d¹⁰ halides and oxides, metallocenes and two carbonyls), ωB97M-V is off by a mean of 0.22 eV (2.3%), which passes the limit of 5% that was set beforehand, as do its trends. It had no case like this one, so this counts as unchecked.", "On 23 measured adiabatic ionisation energies of transition metals' compounds (small oxides, carbonyls, Cp compounds and three monofluorides), ωB97M-V is off by a mean of 0.22 eV (2.9%), which passes the limit of 5% that was set beforehand, as do its trends. It had no case like this one, so this counts as unchecked.", "On 36 measured adiabatic electron affinities of transition metals' compounds (mostly oxides and carbonyls, with only two halides), ωB97M-V is off by a mean of 0.20 eV (9.8%), which passes the limit of 12% that was set beforehand, as do its trends. It had no case like this one, so this counts as unchecked.", "On 14 measured vertical detachment energies (two thirds of them of metal halides' closed-shell anions), ωB97M-V is off by a mean of 0.13 eV (2.7%), but that is too few to judge. It gave no value for 1 more. Its mean signed error is -2.0%, and its largest is 0.22 eV. Its differences between related molecules are 17% off, and 5 of the 5 that are clearly not zero have the right sign. The other methods' mean errors are PBE0-D3(BJ) 11.1% on 14, r²SCAN-D4 15.0% on 14, B2GP-PLYP-D3(BJ) 5.4% on 14, CCSD(T) 1.2% on 14.", "On 16 measured thresholds of dissociative ionisation (of halomethanes, three hydrides and three carbonyls), ωB97M-V is off by a mean of 0.25 eV (2.1%), which passes the limit of 3% that was set beforehand, as do its trends. It had no case like this one, so this counts as unchecked.", "Vertical affinities and the other thresholds have no check of their own."], "check_of_the_search": "120 of these molecules, of up to 25 atoms, were drawn at random and calculated again from other starts, with twice the search. Of 63 main-group ones, 59 kept their ionisation energies and adiabatic affinity within 0.05 eV (about 0.5% of an ionisation energy), and in 1 a value changed by over 0.2 eV or only one search found the ion. Of 57 with a transition metal, 54 kept their ionisation energies and adiabatic affinity within 0.05 eV (about 0.5% of an ionisation energy), and in none a value changed by over 0.2 eV or only one search found the ion.", "check_in_a_second_code": "Psi4 1.11 repeated ωB97M-V's single points for 56 small molecules drawn at random, from its own first guess and with no search for the electronic state. Of 99 adiabatic ionisation energies and affinities, 88 agree within 0.02 eV (about 0.2% of an ionisation energy, or 1% of an affinity), and 9 differ by over 0.1 eV. In 8 of those Psi4's total energies are the higher, as they would be if it stopped in a higher state. The median difference is 0.3 meV. ", "doubts": ["Some of these results are doubtful; see the notes after them."], "ionisation": {"vertical_ionisation_energy": {"eV": {"ωB97M-V": 7.36, "PBE0-D3(BJ)": 7.32, "r²SCAN-D4": 7.38, "B2GP-PLYP-D3(BJ)": 7.19, "CCSD(T)": 7.25}, "agreement": "They agree on its sign, and span 0.19 eV (3% of ωB97M-V's).", "of_which_eV": {"spin–orbit": 0.03}}, "adiabatic_ionisation_energy": {"eV": {"ωB97M-V": 6.99, "PBE0-D3(BJ)": 6.93, "r²SCAN-D4": 6.98, "B2GP-PLYP-D3(BJ)": 6.8, "CCSD(T)": 6.91}, "agreement": "They agree on its sign, and span 0.19 eV (3% of ωB97M-V's).", "of_which_eV": {"zero-point": 0.05, "spin–orbit": 0.03}}, "the_ion's_relaxation_from_the_neutral's_structure_in_ωB97M-V_eV": -0.41, "the_orbital_that_is_emptied_in_ωB97M-V": {"percent_on": {"Ta 5d": 73, "Ta 6s": 21, "beyond the free atoms' filled and partly filled shells": 5}, "rms_radius_Å": 1.4, "without_that_electron_it_is_a": "singlet"}}, "attachment": {"vertical_electron_affinity": {"eV": {"ωB97M-V": 0.63, "PBE0-D3(BJ)": 0.62, "r²SCAN-D4": 0.65, "B2GP-PLYP-D3(BJ)": 0.52, "CCSD(T)": 0.69}, "agreement": "They agree on its sign, and span 0.17 eV (27% of ωB97M-V's).", "of_which_eV": {"spin–orbit": 0.1}}, "adiabatic_electron_affinity": {"eV": {"ωB97M-V": 0.88, "PBE0-D3(BJ)": 0.85, "r²SCAN-D4": 0.84, "B2GP-PLYP-D3(BJ)": 0.68, "CCSD(T)": 0.84}, "agreement": "They agree on its sign, and span 0.20 eV (23% of ωB97M-V's).", "of_which_eV": {"zero-point": 0.12, "spin–orbit": 0.0}}, "anion's_vertical_detachment_energy": {"eV": {"ωB97M-V": 1.16, "PBE0-D3(BJ)": 1.19, "r²SCAN-D4": 1.2, "B2GP-PLYP-D3(BJ)": 0.98, "CCSD(T)": 1.08}, "agreement": "They agree on its sign, and span 0.22 eV (19% of ωB97M-V's).", "of_which_eV": {"spin–orbit": -0.01}}, "the_ion's_relaxation_from_the_neutral's_structure_in_ωB97M-V_eV": -0.23, "the_extra_electron's_orbital_in_the_relaxed_anion_in_ωB97M-V": {"percent_on": {"Ta 5d": 99}, "rms_radius_Å": 1.4, "without_that_electron_it_is_a": "doublet"}}, "breaking": {"a_threshold_is": "The least energy that an electron has to bring, for two parts at rest in their lowest forms. An ion can appear later than that, since no barrier or rate of breaking is calculated, and attachment happens only at the molecule's resonances, which aren't calculated either. A negative threshold means that the step gives out energy. To break a bond into neutrals or an ion pair, an electron usually has to excite the molecule first, which can take several eV more than the energy given. Only the breaks that are listed were calculated, and another, such as one within a ligand or the loss of H2 or HX, may need less.", "breaks": [{"parts": [{"species": "TaH2", "name": "tantalum dihydride", "spins": {"TaH2": "quartet", "TaH2⁺": "triplet", "TaH2⁻": "triplet"}, "in_ωB97M-V_eV": {"adiabatic ionisation energy": 7.34, "adiabatic electron affinity": 0.91}}, {"species": "NtBu", "name": "tert-butylnitrene", "spins": {"NtBu": "triplet", "NtBu⁺": "doublet", "NtBu⁻": "doublet"}, "in_ωB97M-V_eV": {"adiabatic ionisation energy, to NtBu⁺ (rearranged)": 6.0, "adiabatic electron affinity": 0.28}, "notes": ["NtBu⁺ has 1 stretched or broken C–C bond (2.60 Å) and 1 new C–N contact at a bonding distance (1.42 Å)."]}], "thresholds": [{"bond dissociation energy at 0 K": "Ta(NtBu)H2 → TaH2 + NtBu", "eV": {"ωB97M-V": 6.3, "PBE0-D3(BJ)": 6.23, "r²SCAN-D4": 6.28, "B2GP-PLYP-D3(BJ)": 6.76, "CCSD(T)": 6.59}, "agreement": "They agree on its sign, and span 0.53 eV (8% of ωB97M-V's).", "of_which_eV": {"zero-point": -0.17, "spin–orbit": -0.05}}, {"dissociative ionisation": "e⁻ + Ta(NtBu)H2 → TaH2⁺ + NtBu + 2 e⁻", "eV": {"ωB97M-V": 13.65, "PBE0-D3(BJ)": 13.69, "r²SCAN-D4": 13.76, "B2GP-PLYP-D3(BJ)": 14.06, "CCSD(T)": 13.95}, "agreement": "They agree on its sign, and span 0.41 eV (3% of ωB97M-V's).", "of_which_eV": {"zero-point": -0.14, "spin–orbit": -0.06}, "dissociation_energy_of_Ta(NtBu)H2⁺_into_these_in_ωB97M-V_eV": 6.65}, {"dissociative ionisation": "e⁻ + Ta(NtBu)H2 → TaH2 + NtBu⁺ (rearranged) + 2 e⁻", "eV": {"ωB97M-V": 12.31, "PBE0-D3(BJ)": 12.16, "r²SCAN-D4": 12.18, "B2GP-PLYP-D3(BJ)": 12.77, "CCSD(T)": 12.74}, "agreement": "They agree on its sign, and span 0.61 eV (5% of ωB97M-V's).", "of_which_eV": {"zero-point": -0.17, "spin–orbit": -0.05}, "dissociation_energy_of_Ta(NtBu)H2⁺_into_these_in_ωB97M-V_eV": 5.31}, {"dissociative attachment": "e⁻ + Ta(NtBu)H2 → TaH2⁻ + NtBu", "eV": {"ωB97M-V": 5.39, "PBE0-D3(BJ)": 5.44, "r²SCAN-D4": 5.51, "B2GP-PLYP-D3(BJ)": 5.94, "CCSD(T)": 5.54}, "agreement": "They agree on its sign, and span 0.55 eV (10% of ωB97M-V's).", "of_which_eV": {"zero-point": -0.21, "spin–orbit": -0.21}, "dissociation_energy_of_Ta(NtBu)H2⁻_into_these_in_ωB97M-V_eV": 6.27}, {"dissociative attachment": "e⁻ + Ta(NtBu)H2 → TaH2 + NtBu⁻", "eV": {"ωB97M-V": 6.02, "PBE0-D3(BJ)": 6.03, "r²SCAN-D4": 5.99, "B2GP-PLYP-D3(BJ)": 6.52, "CCSD(T)": 6.27}, "agreement": "They agree on its sign, and span 0.53 eV (9% of ωB97M-V's).", "of_which_eV": {"zero-point": -0.25, "spin–orbit": -0.05}, "dissociation_energy_of_Ta(NtBu)H2⁻_into_these_in_ωB97M-V_eV": 6.91}, {"ion pair": "e⁻ + Ta(NtBu)H2 → TaH2⁻ + NtBu⁺ (rearranged) + e⁻", "eV": {"ωB97M-V": 11.39, "PBE0-D3(BJ)": 11.36, "r²SCAN-D4": 11.41, "B2GP-PLYP-D3(BJ)": 11.95, "CCSD(T)": 11.69}, "agreement": "They agree on its sign, and span 0.59 eV (5% of ωB97M-V's).", "of_which_eV": {"zero-point": -0.21, "spin–orbit": -0.21}}]}, {"parts": [{"species": "Ta(NtBu)H", "name": "(tert-butylimido)hydridotantalum", "spins": {"Ta(NtBu)H": "singlet", "Ta(NtBu)H⁺": "doublet", "Ta(NtBu)H⁻": "doublet"}, "in_ωB97M-V_eV": {"adiabatic ionisation energy": 6.57, "adiabatic electron affinity": 0.98}}, {"species": "H", "name": "hydrogen atom", "spins": {"H": "doublet", "H⁺": "singlet", "H⁻": "singlet"}, "in_ωB97M-V_eV": {"adiabatic ionisation energy": 13.45, "adiabatic electron affinity": 0.76}}], "thresholds": [{"bond dissociation energy at 0 K": "Ta(NtBu)H2 → Ta(NtBu)H + H", "eV": {"ωB97M-V": 3.37, "PBE0-D3(BJ)": 3.27, "r²SCAN-D4": 3.31, "B2GP-PLYP-D3(BJ)": 3.3, "CCSD(T)": 3.31}, "agreement": "They agree on its sign, and span 0.10 eV (3% of ωB97M-V's).", "of_which_eV": {"zero-point": -0.18}}, {"dissociative ionisation": "e⁻ + Ta(NtBu)H2 → Ta(NtBu)H⁺ + H + 2 e⁻", "eV": {"ωB97M-V": 9.94, "PBE0-D3(BJ)": 9.75, "r²SCAN-D4": 9.84, "B2GP-PLYP-D3(BJ)": 9.68, "CCSD(T)": 9.85}, "agreement": "They agree on its sign, and span 0.26 eV (3% of ωB97M-V's).", "of_which_eV": {"zero-point": -0.15, "spin–orbit": 0.0}, "dissociation_energy_of_Ta(NtBu)H2⁺_into_these_in_ωB97M-V_eV": 2.94}, {"dissociative ionisation": "e⁻ + Ta(NtBu)H2 → Ta(NtBu)H + H⁺ + 2 e⁻", "eV": {"ωB97M-V": 16.82, "PBE0-D3(BJ)": 16.91, "r²SCAN-D4": 16.92, "B2GP-PLYP-D3(BJ)": 16.87, "CCSD(T)": 16.91}, "agreement": "They agree on its sign, and span 0.10 eV (1% of ωB97M-V's).", "of_which_eV": {"zero-point": -0.18}, "dissociation_energy_of_Ta(NtBu)H2⁺_into_these_in_ωB97M-V_eV": 9.85}, {"dissociative attachment": "e⁻ + Ta(NtBu)H2 → Ta(NtBu)H⁻ + H", "eV": {"ωB97M-V": 2.24, "PBE0-D3(BJ)": 2.26, "r²SCAN-D4": 2.33, "B2GP-PLYP-D3(BJ)": 2.37, "CCSD(T)": 2.13}, "agreement": "They agree on its sign, and span 0.24 eV (11% of ωB97M-V's).", "of_which_eV": {"zero-point": -0.25, "spin–orbit": -0.14}, "dissociation_energy_of_Ta(NtBu)H2⁻_into_these_in_ωB97M-V_eV": 3.12}, {"dissociative attachment": "e⁻ + Ta(NtBu)H2 → Ta(NtBu)H + H⁻", "eV": {"ωB97M-V": 2.6, "PBE0-D3(BJ)": 2.69, "r²SCAN-D4": 2.63, "B2GP-PLYP-D3(BJ)": 2.79, "CCSD(T)": 2.59}, "agreement": "They agree on its sign, and span 0.20 eV (8% of ωB97M-V's).", "of_which_eV": {"zero-point": -0.18}, "dissociation_energy_of_Ta(NtBu)H2⁻_into_these_in_ωB97M-V_eV": 3.49}, {"ion pair": "e⁻ + Ta(NtBu)H2 → Ta(NtBu)H⁺ + H⁻ + e⁻", "eV": {"ωB97M-V": 9.17, "PBE0-D3(BJ)": 9.16, "r²SCAN-D4": 9.16, "B2GP-PLYP-D3(BJ)": 9.17, "CCSD(T)": 9.13}, "agreement": "They agree on its sign, and span 0.04 eV (0% of ωB97M-V's).", "of_which_eV": {"zero-point": -0.15, "spin–orbit": 0.0}}]}], "notes": ["In ωB97M-V the lowest dissociative ionisation here is e⁻ + Ta(NtBu)H2 → Ta(NtBu)H⁺ + H + 2 e⁻, at 9.94 eV. It's the lowest in the other methods too.", "In ωB97M-V the lowest dissociative attachment here is e⁻ + Ta(NtBu)H2 → Ta(NtBu)H⁻ + H, at 2.24 eV. It's the lowest in the other methods too."]}, "structures": [{"species": "Ta(NtBu)H2", "spin": "doublet", "⟨S²⟩_in_ωB97M-V": 0.75, "in_ωB97X-D3(BJ)": {"parts": [{"part": "Ta", "count": 1, "Hirshfeld_charge_e": 0.54, "Hirshfeld_spin": 1.0}, {"part": "NtBu", "count": 1, "distances_Å": {"Ta–N": 1.741}, "Hirshfeld_charge_e": -0.21, "Hirshfeld_spin": -0.02}, {"part": "H", "count": 2, "distances_Å": {"Ta–H": 1.808}, "Hirshfeld_charge_e": -0.16, "Hirshfeld_spin": 0.01}], "angles_degrees": {"H–Ta–H": [121], "H–Ta–N": [106]}, "zero_point_energy_eV": 3.784, "atoms_Å": "Ta 0.000 0.000 0.000; C 1.211 2.207 2.981; C 0.171 1.079 2.991; C 0.620 -0.054 3.925; C -1.199 1.618 3.425; N 0.056 0.552 1.650; H 2.188 1.824 2.647; H 1.328 2.636 3.990; H 0.900 3.008 2.293; H 0.719 0.313 4.960; H 1.593 -0.454 3.601; H -0.114 -0.874 3.915; H -1.951 0.814 3.410; H -1.529 2.415 2.742; H -1.148 2.029 4.446; H -0.644 1.393 -0.956; H 1.635 -0.693 -0.337"}}, {"species": "Ta(NtBu)H2⁺", "spin": "singlet", "spins_relaxed": ["singlet", "triplet"], "starts_relaxed": {"by the learned potential": 30, "by DFT": 4}, "in_ωB97X-D3(BJ)": {"parts": [{"part": "Ta", "count": 1, "Hirshfeld_charge_e": 1.06}, {"part": "NtBu", "count": 1, "distances_Å": {"Ta–N": 1.703}, "Hirshfeld_charge_e": 0.08}, {"part": "H", "count": 2, "distances_Å": {"Ta–H": 1.741}, "Hirshfeld_charge_e": -0.07}], "angles_degrees": {"H–Ta–H": [102], "H–Ta–N": [96]}, "zero_point_energy_eV": 3.836, "atoms_Å": "Ta 0.000 0.000 0.000; C 1.321 2.276 2.794; C 0.266 1.172 2.926; C 0.734 0.055 3.865; C -1.092 1.740 3.355; N 0.094 0.582 1.598; H 2.281 1.864 2.449; H 1.479 2.745 3.777; H 0.990 3.054 2.090; H 0.879 0.467 4.875; H 1.692 -0.369 3.527; H -0.014 -0.750 3.930; H -1.853 0.947 3.416; H -1.434 2.515 2.654; H -0.997 2.196 4.352; H -0.238 1.561 -0.734; H 1.715 -0.229 -0.196"}}, {"species": "Ta(NtBu)H2⁻", "spin": "triplet", "⟨S²⟩_in_ωB97M-V": 2.01, "spins_relaxed": ["singlet", "triplet"], "electronic_energies_of_other_low_spins_over_this_one_eV": {"singlet": {"ωB97M-V": 0.04, "PBE0-D3(BJ)": 0.09, "r²SCAN-D4": -0.01, "B2GP-PLYP-D3(BJ)": -0.03, "note": "This is a mixture of spins (⟨S²⟩ is 0.51 in ωB97M-V), so the pure singlet's gap may differ much."}}, "starts_relaxed": {"by the learned potential": 52, "by DFT": 5}, "in_ωB97X-D3(BJ)": {"parts": [{"part": "Ta", "count": 1, "Hirshfeld_charge_e": 0.06, "Hirshfeld_spin": 1.91}, {"part": "NtBu", "count": 1, "distances_Å": {"Ta–N": 1.808}, "Hirshfeld_charge_e": -0.55, "Hirshfeld_spin": 0.01}, {"part": "H", "count": 2, "distances_Å": {"Ta–H": 1.898}, "Hirshfeld_charge_e": -0.25, "Hirshfeld_spin": 0.04}], "angles_degrees": {"H–Ta–H": [122], "H–Ta–N": [119]}, "zero_point_energy_eV": 3.667, "atoms_Å": "Ta 0.000 0.000 0.000; C 1.053 2.099 3.270; C 0.035 0.956 3.090; C 0.433 -0.222 4.003; C -1.364 1.459 3.500; N 0.022 0.534 1.727; H 2.056 1.751 2.972; H 1.093 2.455 4.317; H 0.782 2.943 2.616; H 0.450 0.069 5.070; H 1.431 -0.591 3.716; H -0.282 -1.050 3.870; H -2.102 0.653 3.360; H -1.660 2.299 2.851; H -1.392 1.792 4.554; H -1.206 0.836 -1.204; H 1.191 -1.370 -0.546"}}], "notes_on_the_results": {"doubts": ["ωB97M-V is 0.44 eV from CCSD(T) for e⁻ + Ta(NtBu)H2 → TaH2 + NtBu⁺ (rearranged) + 2 e⁻, so the main value is unsure.", "The methods disagree on the spin of Ta(NtBu)H2⁻: the singlet is lower in B2GP-PLYP-D3(BJ), by up to 0.03 eV. The relaxed Ta(NtBu)H2⁻ is taken as the triplet in every method.", "The doublet of TaH2 lies too close to its quartet to be sure of its spin.", "The methods disagree on the spin of TaH2⁻: the quintet is lower in PBE0-D3(BJ) and r²SCAN-D4, by up to 0.20 eV. The relaxed TaH2⁻ is taken as the triplet in every method.", "In the reference determinant of B2GP-PLYP-D3(BJ), TaH2⁻ is a mixture of spins (⟨S²⟩ is 2.36, against 2.00 for a pure triplet), which makes B2GP-PLYP-D3(BJ) less sure.", "The methods disagree on the spin of Ta(NtBu)H: the triplet is lower in PBE0-D3(BJ), by up to 0.04 eV. The relaxed Ta(NtBu)H is taken as the singlet in every method.", "In ωB97M-V, Ta(NtBu)H is a mixture of spins (⟨S²⟩ is 0.61, against 0.00 for a pure singlet), and no energy is corrected for that.", "The run of Ta(NtBu)H with spin–orbit coupling didn't converge in its own spin, so its values lack that shift.", "In the reference determinant of CCSD(T), Ta(NtBu)H⁻ is a mixture of spins (⟨S²⟩ is 0.96, against 0.75 for a pure doublet), which makes CCSD(T) and B2GP-PLYP-D3(BJ) less sure.", "In ωB97M-V, Ta(NtBu)H2⁻ at the neutral's structure is a mixture of spins (⟨S²⟩ is 0.48, against 0.00 for a pure singlet), and no energy is corrected for that."]}, "run_times": ["ωB97X-D3(BJ) relaxations of a neutral species, with its vibrations, and its single points in four functionals and with spin–orbit coupling, and its ions at that structure, its Hartree–Fock orbitals and its dipole in small fields, in PySCF, 2 runs (16 to 17 atoms): 1,774 to 1,786 s each on 8 vCPUs (AMD EPYC).", "CCSD(T) in a quadruple-zeta basis, in PySCF, 12 runs (16 to 17 atoms): 666 to 6,869 s each on 16 vCPUs (AMD EPYC, Intel Xeon).", "search over the ions' shapes, conformers and spins, with the learned potential OrbMol-v2, 4 runs (3 to 17 atoms): 22 to 147 s each on 4 vCPUs (AMD EPYC).", "ωB97X-D3(BJ) relaxations of a cation, with its vibrations, and its single points in four functionals and with spin–orbit coupling, in PySCF, 2 runs (16 to 17 atoms): 720 to 792 s each on 8 vCPUs (AMD EPYC).", "ωB97X-D3(BJ) relaxations of an anion, with its vibrations, and its single points in four functionals and with spin–orbit coupling, in PySCF, 2 runs (16 to 17 atoms): 1,581 to 2,036 s each on 8 vCPUs (AMD EPYC, Intel Xeon).", "ωB97X-D3(BJ) relaxations of a neutral species, with its vibrations, and its single points in four functionals and with spin–orbit coupling, and its ions at that structure, its Hartree–Fock orbitals and its dipole in small fields, in PySCF, 3 runs (1 to 14 atoms): 6 to 732 s each on 4 vCPUs (AMD EPYC).", "CCSD(T) in a quadruple-zeta basis, in PySCF, 6 runs (1 to 3 atoms): 4 to 112 s each on 4 vCPUs (AMD EPYC).", "ωB97X-D3(BJ) relaxations of a cation, with its vibrations, and its single points in four functionals and with spin–orbit coupling, in PySCF, 3 runs (1 to 14 atoms): 4 to 588 s each on 4 vCPUs (AMD EPYC).", "ωB97X-D3(BJ) relaxations of an anion, with its vibrations, and its single points in four functionals and with spin–orbit coupling, in PySCF, 3 runs (1 to 14 atoms): 4 to 656 s each on 4 vCPUs (AMD EPYC).", "search over shapes, conformers and spins, with the learned potential OrbMol-v2, 2 runs (14 to 16 atoms): 24 to 91 s each on 4 vCPUs (AMD EPYC).", "CCSD(T) in a quadruple-zeta basis, in PySCF, 6 runs (14 atoms): 559 to 909 s each on 8 vCPUs (AMD EPYC, Intel Xeon).", "a repeat of two charges' ωB97M-V single points, for the orbital between them, in PySCF (17 atoms): 200 s on 8 vCPUs (AMD EPYC)."]}